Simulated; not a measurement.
{"series": "on α-cristobalite SiO₂(101) with 4.9 single silanols per nm²: first MCl₄ binds at O–H and loses Cl as HCl; and in this step H₂O replaces the grafted group's Cl with OH, releasing HCl, helped by one H₂O from the gas, which passes the proton on", "what_changes": "the central atom M", "about": "These values are gathered from the members' own records, and the series may have further members that aren't given here. A pair of members is compared in the methods that have both. The methods disagree on it if two put it in opposite orders, each by more than any stated margin, and it's otherwise too close to tell if one is within that margin. Signs are counted likewise. A percentage is null where the mean size is within the margin. Agreement between methods doesn't show that they're right.", "quantities": [{"quantity": "the barrier from the lowest earlier minimum on the surface to the saddle, in eV", "methods_and_checks": [{"for": ["Hf"], "about": "Plane-wave PAW DFT on slabs in the DFT code, with no zero-point terms. A learned potential proposed the structures, r²SCAN+rVV10 converged them, and any other method is a single point on those. This sort of step missed our check against measurements. Against 4 measured apparent activation energies, of silanes with silica's OH and of water with Al–CH₃, with zero-point terms added, r²SCAN+rVV10 was off by 0.27 eV on average (31% of their mean size), and too low in 2. On the same structures the error was 0.26 eV (30%) in HSE06-D3(BJ), 0.28 eV (33%) in rev-vdW-DF2, 0.48 eV (56%) in RPBE. Of 5 differences over 0.3 eV between those cases, r²SCAN+rVV10 had the right sign in 3, and was off by 0.45 eV (55%) on average. One reference was measured in supercritical CO₂, and one is our slope through two measured rates. No barrier of a metal precursor, or on a nitride, was checked. As a rough test of energies, one molecule's ligand exchanges in r²SCAN+rVV10 released this share of a whole cycle's measured heat, which includes the film's condensation: 72% for Al₂O₃. RPBE has no dispersion term, so can put a state that dispersion binds, as it does a large adsorbed molecule, far too high. The methods' agreement is therefore also counted without it."}, {"for": ["Si", "V", "Zr"], "about": "Plane-wave PAW DFT on slabs in the DFT code, with no zero-point terms. A learned potential proposed the structures, r²SCAN+rVV10 converged them, and any other method is a single point on those. This sort of step missed our check against measurements. Against 4 measured apparent activation energies, of silanes with silica's OH and of water with Al–CH₃, with zero-point terms added, r²SCAN+rVV10 was off by 0.27 eV on average (31% of their mean size), and too low in 2. On the same structures the error was 0.26 eV (30%) in HSE06-D3(BJ), 0.28 eV (33%) in rev-vdW-DF2, 0.48 eV (56%) in RPBE. Of 5 differences over 0.3 eV between those cases, r²SCAN+rVV10 had the right sign in 3, and was off by 0.45 eV (55%) on average. One reference was measured in supercritical CO₂, and one is our slope through two measured rates. No barrier of a metal precursor, or on a nitride, was checked. As a rough test of energies, one molecule's ligand exchanges in r²SCAN+rVV10 released this share of a whole cycle's measured heat, which includes the film's condensation: 72% for Al₂O₃. RPBE has no dispersion term, so can put a state that dispersion binds, as it does a large adsorbed molecule, far too high. The methods' agreement is therefore also counted without it. A value “on a cluster” is a hybrid's on the slab, corrected to the named method on a cluster that is cut from it, and so isn't independent of that hybrid's."}], "members": [{"member": "Hf", "note": "Its own record lists a doubt. Its saddle is very loose, or another motion's.", "r²SCAN+rVV10": 1.37, "HSE06-D3(BJ)": 1.38, "rev-vdW-DF2": 1.25, "RPBE": 1.05, "ωB97M-V": 1.51}, {"member": "Si", "note": "Its own record lists a doubt.", "r²SCAN+rVV10": 0.62, "CCSD(T) on a cluster": 0.76, "HSE06-D3(BJ)": 0.67, "rev-vdW-DF2": 0.64, "RPBE": 0.84, "ωB97M-V": 0.65}, {"member": "V", "r²SCAN+rVV10": 0.86, "CCSD(T) on a cluster": 1.04, "HSE06-D3(BJ)": 0.94, "rev-vdW-DF2": 0.78, "RPBE": 0.82, "ωB97M-V on a cluster": 1.02}, {"member": "Zr", "r²SCAN+rVV10": 1.35, "CCSD(T) on a cluster": 1.48, "HSE06-D3(BJ)": 1.3, "rev-vdW-DF2": 1.21, "RPBE": 0.93, "ωB97M-V": 1.42}], "agreement": {"margin": 0.03, "all methods but RPBE and CCSD(T) on a cluster and ωB97M-V on a cluster": {"on_each_member's_sign": {"agree": 4, "disagree": 0}, "on_each_pair's_order": {"agree": 5, "disagree": 0, "too_close_to_tell": 1}}, "all methods": {"on_each_member's_sign": {"agree": 4, "disagree": 0}, "on_each_pair's_order": {"agree": 4, "disagree": 0, "too_close_to_tell": 2}}, "HSE06-D3(BJ) against r²SCAN+rVV10": {"on_each_member's_sign": {"agree": 4, "disagree": 0}, "on_each_pair's_order": {"agree": 5, "disagree": 0, "too_close_to_tell": 1}, "mean_difference": 0.0225, "mean_absolute_difference_as_percent_of_the_mean_size": 4.5, "mean_absolute_difference_in_changes_between_members_as_percent_of_their_mean_size": 15.7}, "rev-vdW-DF2 against r²SCAN+rVV10": {"on_each_member's_sign": {"agree": 4, "disagree": 0}, "on_each_pair's_order": {"agree": 5, "disagree": 0, "too_close_to_tell": 1}, "mean_difference": -0.08, "mean_absolute_difference_as_percent_of_the_mean_size": 8.6, "mean_absolute_difference_in_changes_between_members_as_percent_of_their_mean_size": 19.0}, "ωB97M-V against r²SCAN+rVV10": {"on_each_member's_sign": {"agree": 3, "disagree": 0}, "on_each_pair's_order": {"agree": 2, "disagree": 0, "too_close_to_tell": 1}, "mean_difference": 0.08, "mean_absolute_difference_as_percent_of_the_mean_size": 7.2, "mean_absolute_difference_in_changes_between_members_as_percent_of_their_mean_size": 14.7}, "RPBE against r²SCAN+rVV10": {"on_each_member's_sign": {"agree": 4, "disagree": 0}, "on_each_pair's_order": {"agree": 4, "disagree": 0, "too_close_to_tell": 2}, "mean_difference": -0.14, "mean_absolute_difference_as_percent_of_the_mean_size": 23.8, "mean_absolute_difference_in_changes_between_members_as_percent_of_their_mean_size": 80.3}, "CCSD(T) on a cluster against r²SCAN+rVV10": {"on_each_member's_sign": {"agree": 3, "disagree": 0}, "on_each_pair's_order": {"agree": 3, "disagree": 0}, "mean_difference": 0.15, "mean_absolute_difference_as_percent_of_the_mean_size": 15.9, "mean_absolute_difference_in_changes_between_members_as_percent_of_their_mean_size": 6.8}}}, {"quantity": "the largest rise on the whole way from the reactants to the products, any desorption included, in eV", "methods_and_checks": [{"for": ["Hf"], "about": "Plane-wave PAW DFT on slabs in the DFT code, with no zero-point terms. A learned potential proposed the structures, r²SCAN+rVV10 converged them, and any other method is a single point on those. This sort of step missed our check against measurements. Against 4 measured apparent activation energies, of silanes with silica's OH and of water with Al–CH₃, with zero-point terms added, r²SCAN+rVV10 was off by 0.27 eV on average (31% of their mean size), and too low in 2. On the same structures the error was 0.26 eV (30%) in HSE06-D3(BJ), 0.28 eV (33%) in rev-vdW-DF2, 0.48 eV (56%) in RPBE. Of 5 differences over 0.3 eV between those cases, r²SCAN+rVV10 had the right sign in 3, and was off by 0.45 eV (55%) on average. One reference was measured in supercritical CO₂, and one is our slope through two measured rates. No barrier of a metal precursor, or on a nitride, was checked. As a rough test of energies, one molecule's ligand exchanges in r²SCAN+rVV10 released this share of a whole cycle's measured heat, which includes the film's condensation: 72% for Al₂O₃. RPBE has no dispersion term, so can put a state that dispersion binds, as it does a large adsorbed molecule, far too high. The methods' agreement is therefore also counted without it."}, {"for": ["Si", "V", "Zr"], "about": "Plane-wave PAW DFT on slabs in the DFT code, with no zero-point terms. A learned potential proposed the structures, r²SCAN+rVV10 converged them, and any other method is a single point on those. This sort of step missed our check against measurements. Against 4 measured apparent activation energies, of silanes with silica's OH and of water with Al–CH₃, with zero-point terms added, r²SCAN+rVV10 was off by 0.27 eV on average (31% of their mean size), and too low in 2. On the same structures the error was 0.26 eV (30%) in HSE06-D3(BJ), 0.28 eV (33%) in rev-vdW-DF2, 0.48 eV (56%) in RPBE. Of 5 differences over 0.3 eV between those cases, r²SCAN+rVV10 had the right sign in 3, and was off by 0.45 eV (55%) on average. One reference was measured in supercritical CO₂, and one is our slope through two measured rates. No barrier of a metal precursor, or on a nitride, was checked. As a rough test of energies, one molecule's ligand exchanges in r²SCAN+rVV10 released this share of a whole cycle's measured heat, which includes the film's condensation: 72% for Al₂O₃. RPBE has no dispersion term, so can put a state that dispersion binds, as it does a large adsorbed molecule, far too high. The methods' agreement is therefore also counted without it. A value “on a cluster” is a hybrid's on the slab, corrected to the named method on a cluster that is cut from it, and so isn't independent of that hybrid's."}], "members": [{"member": "Hf", "note": "Its own record lists a doubt.", "r²SCAN+rVV10": 2.16, "HSE06-D3(BJ)": 2.07, "rev-vdW-DF2": 1.93, "RPBE": 1.09, "ωB97M-V": 2.06}, {"member": "Si", "note": "Its own record lists a doubt.", "r²SCAN+rVV10": 1.41, "CCSD(T) on a cluster": 1.21, "HSE06-D3(BJ)": 1.41, "rev-vdW-DF2": 1.33, "RPBE": 0.84, "ωB97M-V": 1.26}, {"member": "V", "r²SCAN+rVV10": 1.66, "CCSD(T) on a cluster": 1.51, "HSE06-D3(BJ)": 1.65, "rev-vdW-DF2": 1.5, "RPBE": 0.87, "ωB97M-V on a cluster": 1.54}, {"member": "Zr", "r²SCAN+rVV10": 2.17, "CCSD(T) on a cluster": 2.01, "HSE06-D3(BJ)": 2.07, "rev-vdW-DF2": 1.94, "RPBE": 1.1, "ωB97M-V": 2.02}], "agreement": {"margin": 0.03, "all methods but RPBE and CCSD(T) on a cluster and ωB97M-V on a cluster": {"on_each_member's_sign": {"agree": 4, "disagree": 0}, "on_each_pair's_order": {"agree": 5, "disagree": 0, "too_close_to_tell": 1}}, "all methods": {"on_each_member's_sign": {"agree": 4, "disagree": 0}, "on_each_pair's_order": {"agree": 4, "disagree": 0, "too_close_to_tell": 2}}, "HSE06-D3(BJ) against r²SCAN+rVV10": {"on_each_member's_sign": {"agree": 4, "disagree": 0}, "on_each_pair's_order": {"agree": 5, "disagree": 0, "too_close_to_tell": 1}, "mean_difference": -0.05, "mean_absolute_difference_as_percent_of_the_mean_size": 2.7, "mean_absolute_difference_in_changes_between_members_as_percent_of_their_mean_size": 13.7}, "rev-vdW-DF2 against r²SCAN+rVV10": {"on_each_member's_sign": {"agree": 4, "disagree": 0}, "on_each_pair's_order": {"agree": 5, "disagree": 0, "too_close_to_tell": 1}, "mean_difference": -0.175, "mean_absolute_difference_as_percent_of_the_mean_size": 9.5, "mean_absolute_difference_in_changes_between_members_as_percent_of_their_mean_size": 18.7}, "ωB97M-V against r²SCAN+rVV10": {"on_each_member's_sign": {"agree": 3, "disagree": 0}, "on_each_pair's_order": {"agree": 2, "disagree": 0, "too_close_to_tell": 1}, "mean_difference": -0.133, "mean_absolute_difference_as_percent_of_the_mean_size": 7.0, "mean_absolute_difference_in_changes_between_members_as_percent_of_their_mean_size": 6.6}, "RPBE against r²SCAN+rVV10": {"on_each_member's_sign": {"agree": 4, "disagree": 0}, "on_each_pair's_order": {"agree": 4, "disagree": 0, "too_close_to_tell": 2}, "mean_difference": -0.875, "mean_absolute_difference_as_percent_of_the_mean_size": 47.3, "mean_absolute_difference_in_changes_between_members_as_percent_of_their_mean_size": 64.0}, "CCSD(T) on a cluster against r²SCAN+rVV10": {"on_each_member's_sign": {"agree": 3, "disagree": 0}, "on_each_pair's_order": {"agree": 3, "disagree": 0}, "mean_difference": -0.17, "mean_absolute_difference_as_percent_of_the_mean_size": 9.7, "mean_absolute_difference_in_changes_between_members_as_percent_of_their_mean_size": 6.6}}}, {"quantity": "the saddle's energy from the gas, in eV", "methods_and_checks": [{"for": ["Hf"], "about": "Plane-wave PAW DFT on slabs in the DFT code, with no zero-point terms. A learned potential proposed the structures, r²SCAN+rVV10 converged them, and any other method is a single point on those. This sort of step missed our check against measurements. Against 4 measured apparent activation energies, of silanes with silica's OH and of water with Al–CH₃, with zero-point terms added, r²SCAN+rVV10 was off by 0.27 eV on average (31% of their mean size), and too low in 2. On the same structures the error was 0.26 eV (30%) in HSE06-D3(BJ), 0.28 eV (33%) in rev-vdW-DF2, 0.48 eV (56%) in RPBE. Of 5 differences over 0.3 eV between those cases, r²SCAN+rVV10 had the right sign in 3, and was off by 0.45 eV (55%) on average. One reference was measured in supercritical CO₂, and one is our slope through two measured rates. No barrier of a metal precursor, or on a nitride, was checked. As a rough test of energies, one molecule's ligand exchanges in r²SCAN+rVV10 released this share of a whole cycle's measured heat, which includes the film's condensation: 72% for Al₂O₃. RPBE has no dispersion term, so can put a state that dispersion binds, as it does a large adsorbed molecule, far too high. The methods' agreement is therefore also counted without it."}, {"for": ["Si", "V", "Zr"], "about": "Plane-wave PAW DFT on slabs in the DFT code, with no zero-point terms. A learned potential proposed the structures, r²SCAN+rVV10 converged them, and any other method is a single point on those. This sort of step missed our check against measurements. Against 4 measured apparent activation energies, of silanes with silica's OH and of water with Al–CH₃, with zero-point terms added, r²SCAN+rVV10 was off by 0.27 eV on average (31% of their mean size), and too low in 2. On the same structures the error was 0.26 eV (30%) in HSE06-D3(BJ), 0.28 eV (33%) in rev-vdW-DF2, 0.48 eV (56%) in RPBE. Of 5 differences over 0.3 eV between those cases, r²SCAN+rVV10 had the right sign in 3, and was off by 0.45 eV (55%) on average. One reference was measured in supercritical CO₂, and one is our slope through two measured rates. No barrier of a metal precursor, or on a nitride, was checked. As a rough test of energies, one molecule's ligand exchanges in r²SCAN+rVV10 released this share of a whole cycle's measured heat, which includes the film's condensation: 72% for Al₂O₃. RPBE has no dispersion term, so can put a state that dispersion binds, as it does a large adsorbed molecule, far too high. The methods' agreement is therefore also counted without it. A value “on a cluster” is a hybrid's on the slab, corrected to the named method on a cluster that is cut from it, and so isn't independent of that hybrid's."}], "members": [{"member": "Hf", "note": "Its own record lists a doubt. Its saddle is very loose, or another motion's.", "r²SCAN+rVV10": -0.56, "HSE06-D3(BJ)": -0.4, "rev-vdW-DF2": -0.47, "RPBE": 0.19, "ωB97M-V": -0.31}, {"member": "Si", "note": "Its own record lists a doubt.", "r²SCAN+rVV10": -0.93, "CCSD(T) on a cluster": -0.6, "HSE06-D3(BJ)": -0.8, "rev-vdW-DF2": -0.78, "RPBE": 0.14, "ωB97M-V": -0.72}, {"member": "V", "r²SCAN+rVV10": -0.76, "CCSD(T) on a cluster": -0.48, "HSE06-D3(BJ)": -0.65, "rev-vdW-DF2": -0.69, "RPBE": -0.1, "ωB97M-V on a cluster": -0.53}, {"member": "Zr", "r²SCAN+rVV10": -0.56, "CCSD(T) on a cluster": -0.29, "HSE06-D3(BJ)": -0.46, "rev-vdW-DF2": -0.49, "RPBE": 0.08, "ωB97M-V": -0.38}], "agreement": {"margin": 0.03, "all methods but RPBE and CCSD(T) on a cluster and ωB97M-V on a cluster": {"on_each_member's_sign": {"agree": 4, "disagree": 0}, "on_each_pair's_order": {"agree": 5, "disagree": 0, "too_close_to_tell": 1}}, "all methods": {"on_each_member's_sign": {"agree": 1, "disagree": 3}, "on_each_pair's_order": {"agree": 3, "disagree": 2, "too_close_to_tell": 1}}, "HSE06-D3(BJ) against r²SCAN+rVV10": {"on_each_member's_sign": {"agree": 4, "disagree": 0}, "on_each_pair's_order": {"agree": 5, "disagree": 0, "too_close_to_tell": 1}, "mean_difference": 0.125, "mean_absolute_difference_as_percent_of_the_mean_size": 17.8, "mean_absolute_difference_in_changes_between_members_as_percent_of_their_mean_size": 15.3}, "rev-vdW-DF2 against r²SCAN+rVV10": {"on_each_member's_sign": {"agree": 4, "disagree": 0}, "on_each_pair's_order": {"agree": 5, "disagree": 0, "too_close_to_tell": 1}, "mean_difference": 0.095, "mean_absolute_difference_as_percent_of_the_mean_size": 13.5, "mean_absolute_difference_in_changes_between_members_as_percent_of_their_mean_size": 19.8}, "ωB97M-V against r²SCAN+rVV10": {"on_each_member's_sign": {"agree": 3, "disagree": 0}, "on_each_pair's_order": {"agree": 2, "disagree": 0, "too_close_to_tell": 1}, "mean_difference": 0.213, "mean_absolute_difference_as_percent_of_the_mean_size": 31.2, "mean_absolute_difference_in_changes_between_members_as_percent_of_their_mean_size": 18.9}, "RPBE against r²SCAN+rVV10": {"on_each_member's_sign": {"agree": 1, "disagree": 3}, "on_each_pair's_order": {"agree": 3, "disagree": 2, "too_close_to_tell": 1}, "mean_difference": 0.78, "mean_absolute_difference_as_percent_of_the_mean_size": 111.0, "mean_absolute_difference_in_changes_between_members_as_percent_of_their_mean_size": 105.3}, "CCSD(T) on a cluster against r²SCAN+rVV10": {"on_each_member's_sign": {"agree": 3, "disagree": 0}, "on_each_pair's_order": {"agree": 3, "disagree": 0}, "mean_difference": 0.293, "mean_absolute_difference_as_percent_of_the_mean_size": 39.1, "mean_absolute_difference_in_changes_between_members_as_percent_of_their_mean_size": 16.2}}}, {"quantity": "the adsorption energy, in eV", "methods_and_checks": [{"for": ["Hf"], "about": "Plane-wave PAW DFT on slabs in the DFT code, with no zero-point terms. A learned potential proposed the structures, r²SCAN+rVV10 converged them, and any other method is a single point on those. This sort of step missed our check against measurements. Against 4 measured apparent activation energies, of silanes with silica's OH and of water with Al–CH₃, with zero-point terms added, r²SCAN+rVV10 was off by 0.27 eV on average (31% of their mean size), and too low in 2. On the same structures the error was 0.26 eV (30%) in HSE06-D3(BJ), 0.28 eV (33%) in rev-vdW-DF2, 0.48 eV (56%) in RPBE. Of 5 differences over 0.3 eV between those cases, r²SCAN+rVV10 had the right sign in 3, and was off by 0.45 eV (55%) on average. One reference was measured in supercritical CO₂, and one is our slope through two measured rates. No barrier of a metal precursor, or on a nitride, was checked. As a rough test of energies, one molecule's ligand exchanges in r²SCAN+rVV10 released this share of a whole cycle's measured heat, which includes the film's condensation: 72% for Al₂O₃. RPBE has no dispersion term, so can put a state that dispersion binds, as it does a large adsorbed molecule, far too high. The methods' agreement is therefore also counted without it."}, {"for": ["Si", "V", "Zr"], "about": "Plane-wave PAW DFT on slabs in the DFT code, with no zero-point terms. A learned potential proposed the structures, r²SCAN+rVV10 converged them, and any other method is a single point on those. This sort of step missed our check against measurements. Against 4 measured apparent activation energies, of silanes with silica's OH and of water with Al–CH₃, with zero-point terms added, r²SCAN+rVV10 was off by 0.27 eV on average (31% of their mean size), and too low in 2. On the same structures the error was 0.26 eV (30%) in HSE06-D3(BJ), 0.28 eV (33%) in rev-vdW-DF2, 0.48 eV (56%) in RPBE. Of 5 differences over 0.3 eV between those cases, r²SCAN+rVV10 had the right sign in 3, and was off by 0.45 eV (55%) on average. One reference was measured in supercritical CO₂, and one is our slope through two measured rates. No barrier of a metal precursor, or on a nitride, was checked. As a rough test of energies, one molecule's ligand exchanges in r²SCAN+rVV10 released this share of a whole cycle's measured heat, which includes the film's condensation: 72% for Al₂O₃. RPBE has no dispersion term, so can put a state that dispersion binds, as it does a large adsorbed molecule, far too high. The methods' agreement is therefore also counted without it. A value “on a cluster” is a hybrid's on the slab, corrected to the named method on a cluster that is cut from it, and so isn't independent of that hybrid's."}], "members": [{"member": "Hf", "note": "Its own record lists a doubt.", "r²SCAN+rVV10": -1.93, "HSE06-D3(BJ)": -1.77, "rev-vdW-DF2": -1.72, "RPBE": -0.86, "ωB97M-V": -1.82}, {"member": "Si", "note": "Its own record lists a doubt.", "r²SCAN+rVV10": -1.54, "CCSD(T) on a cluster": -1.36, "HSE06-D3(BJ)": -1.46, "rev-vdW-DF2": -1.42, "RPBE": -0.71, "ωB97M-V": -1.37}, {"member": "V", "note": "In its adsorbed state a bond of the surface's own has already changed.", "r²SCAN+rVV10": -1.62, "CCSD(T) on a cluster": -1.52, "HSE06-D3(BJ)": -1.58, "rev-vdW-DF2": -1.46, "RPBE": -0.92, "ωB97M-V on a cluster": -1.55}, {"member": "Zr", "r²SCAN+rVV10": -1.9, "CCSD(T) on a cluster": -1.77, "HSE06-D3(BJ)": -1.76, "rev-vdW-DF2": -1.71, "RPBE": -0.85, "ωB97M-V": -1.8}], "agreement": {"margin": 0.03, "all methods but RPBE and CCSD(T) on a cluster and ωB97M-V on a cluster": {"on_each_member's_sign": {"agree": 4, "disagree": 0}, "on_each_pair's_order": {"agree": 5, "disagree": 0, "too_close_to_tell": 1}}, "all methods": {"on_each_member's_sign": {"agree": 4, "disagree": 0}, "on_each_pair's_order": {"agree": 3, "disagree": 2, "too_close_to_tell": 1}}, "HSE06-D3(BJ) against r²SCAN+rVV10": {"on_each_member's_sign": {"agree": 4, "disagree": 0}, "on_each_pair's_order": {"agree": 5, "disagree": 0, "too_close_to_tell": 1}, "mean_difference": 0.105, "mean_absolute_difference_as_percent_of_the_mean_size": 6.0, "mean_absolute_difference_in_changes_between_members_as_percent_of_their_mean_size": 29.0}, "rev-vdW-DF2 against r²SCAN+rVV10": {"on_each_member's_sign": {"agree": 4, "disagree": 0}, "on_each_pair's_order": {"agree": 5, "disagree": 0, "too_close_to_tell": 1}, "mean_difference": 0.17, "mean_absolute_difference_as_percent_of_the_mean_size": 9.7, "mean_absolute_difference_in_changes_between_members_as_percent_of_their_mean_size": 20.7}, "ωB97M-V against r²SCAN+rVV10": {"on_each_member's_sign": {"agree": 3, "disagree": 0}, "on_each_pair's_order": {"agree": 2, "disagree": 0, "too_close_to_tell": 1}, "mean_difference": 0.127, "mean_absolute_difference_as_percent_of_the_mean_size": 7.1, "mean_absolute_difference_in_changes_between_members_as_percent_of_their_mean_size": 17.9}, "RPBE against r²SCAN+rVV10": {"on_each_member's_sign": {"agree": 4, "disagree": 0}, "on_each_pair's_order": {"agree": 3, "disagree": 2, "too_close_to_tell": 1}, "mean_difference": 0.912, "mean_absolute_difference_as_percent_of_the_mean_size": 52.2, "mean_absolute_difference_in_changes_between_members_as_percent_of_their_mean_size": 91.7}, "CCSD(T) on a cluster against r²SCAN+rVV10": {"on_each_member's_sign": {"agree": 3, "disagree": 0}, "on_each_pair's_order": {"agree": 3, "disagree": 0}, "mean_difference": 0.137, "mean_absolute_difference_as_percent_of_the_mean_size": 8.1, "mean_absolute_difference_in_changes_between_members_as_percent_of_their_mean_size": 22.2}}}, {"quantity": "the reaction energy, in eV", "methods_and_checks": [{"for": ["Hf"], "about": "Plane-wave PAW DFT on slabs in the DFT code, with no zero-point terms. A learned potential proposed the structures, r²SCAN+rVV10 converged them, and any other method is a single point on those. This sort of step missed our check against measurements. Against 4 measured apparent activation energies, of silanes with silica's OH and of water with Al–CH₃, with zero-point terms added, r²SCAN+rVV10 was off by 0.27 eV on average (31% of their mean size), and too low in 2. On the same structures the error was 0.26 eV (30%) in HSE06-D3(BJ), 0.28 eV (33%) in rev-vdW-DF2, 0.48 eV (56%) in RPBE. Of 5 differences over 0.3 eV between those cases, r²SCAN+rVV10 had the right sign in 3, and was off by 0.45 eV (55%) on average. One reference was measured in supercritical CO₂, and one is our slope through two measured rates. No barrier of a metal precursor, or on a nitride, was checked. As a rough test of energies, one molecule's ligand exchanges in r²SCAN+rVV10 released this share of a whole cycle's measured heat, which includes the film's condensation: 72% for Al₂O₃. RPBE has no dispersion term, so can put a state that dispersion binds, as it does a large adsorbed molecule, far too high. The methods' agreement is therefore also counted without it."}, {"for": ["Si", "V", "Zr"], "about": "Plane-wave PAW DFT on slabs in the DFT code, with no zero-point terms. A learned potential proposed the structures, r²SCAN+rVV10 converged them, and any other method is a single point on those. This sort of step missed our check against measurements. Against 4 measured apparent activation energies, of silanes with silica's OH and of water with Al–CH₃, with zero-point terms added, r²SCAN+rVV10 was off by 0.27 eV on average (31% of their mean size), and too low in 2. On the same structures the error was 0.26 eV (30%) in HSE06-D3(BJ), 0.28 eV (33%) in rev-vdW-DF2, 0.48 eV (56%) in RPBE. Of 5 differences over 0.3 eV between those cases, r²SCAN+rVV10 had the right sign in 3, and was off by 0.45 eV (55%) on average. One reference was measured in supercritical CO₂, and one is our slope through two measured rates. No barrier of a metal precursor, or on a nitride, was checked. As a rough test of energies, one molecule's ligand exchanges in r²SCAN+rVV10 released this share of a whole cycle's measured heat, which includes the film's condensation: 72% for Al₂O₃. RPBE has no dispersion term, so can put a state that dispersion binds, as it does a large adsorbed molecule, far too high. The methods' agreement is therefore also counted without it. A value “on a cluster” is a hybrid's on the slab, corrected to the named method on a cluster that is cut from it, and so isn't independent of that hybrid's."}], "members": [{"member": "Hf", "note": "Its own record lists a doubt.", "r²SCAN+rVV10": 0.23, "HSE06-D3(BJ)": 0.3, "rev-vdW-DF2": 0.21, "RPBE": 0.23, "ωB97M-V": 0.24}, {"member": "Si", "note": "Its own record lists a doubt.", "r²SCAN+rVV10": -0.49, "HSE06-D3(BJ)": -0.39, "rev-vdW-DF2": -0.42, "RPBE": -0.33, "ωB97M-V": -0.46}, {"member": "V", "r²SCAN+rVV10": 0.04, "CCSD(T) on a cluster": -0.01, "HSE06-D3(BJ)": 0.06, "rev-vdW-DF2": 0.04, "RPBE": -0.05, "ωB97M-V on a cluster": -0.01}, {"member": "Zr", "r²SCAN+rVV10": 0.27, "CCSD(T) on a cluster": 0.24, "HSE06-D3(BJ)": 0.31, "rev-vdW-DF2": 0.23, "RPBE": 0.25, "ωB97M-V": 0.22}], "agreement": {"margin": 0.03, "all methods but RPBE and CCSD(T) on a cluster and ωB97M-V on a cluster": {"on_each_member's_sign": {"agree": 4, "disagree": 0}, "on_each_pair's_order": {"agree": 5, "disagree": 0, "too_close_to_tell": 1}}, "all methods": {"on_each_member's_sign": {"agree": 3, "disagree": 1}, "on_each_pair's_order": {"agree": 5, "disagree": 0, "too_close_to_tell": 1}}, "HSE06-D3(BJ) against r²SCAN+rVV10": {"on_each_member's_sign": {"agree": 4, "disagree": 0}, "on_each_pair's_order": {"agree": 5, "disagree": 0, "too_close_to_tell": 1}, "mean_difference": 0.0575, "mean_absolute_difference_as_percent_of_the_mean_size": 22.3, "mean_absolute_difference_in_changes_between_members_as_percent_of_their_mean_size": 10.9}, "rev-vdW-DF2 against r²SCAN+rVV10": {"on_each_member's_sign": {"agree": 4, "disagree": 0}, "on_each_pair's_order": {"agree": 5, "disagree": 0, "too_close_to_tell": 1}, "mean_difference": 0.0025, "mean_absolute_difference_as_percent_of_the_mean_size": 12.6, "mean_absolute_difference_in_changes_between_members_as_percent_of_their_mean_size": 14.2}, "ωB97M-V against r²SCAN+rVV10": {"on_each_member's_sign": {"agree": 3, "disagree": 0}, "on_each_pair's_order": {"agree": 2, "disagree": 0, "too_close_to_tell": 1}, "mean_difference": -0.00333, "mean_absolute_difference_as_percent_of_the_mean_size": 9.1, "mean_absolute_difference_in_changes_between_members_as_percent_of_their_mean_size": 10.5}, "RPBE against r²SCAN+rVV10": {"on_each_member's_sign": {"agree": 3, "disagree": 1}, "on_each_pair's_order": {"agree": 5, "disagree": 0, "too_close_to_tell": 1}, "mean_difference": 0.0125, "mean_absolute_difference_as_percent_of_the_mean_size": 26.2, "mean_absolute_difference_in_changes_between_members_as_percent_of_their_mean_size": 31.2}, "CCSD(T) on a cluster against r²SCAN+rVV10": {"on_each_member's_sign": {"agree": 1, "disagree": 0, "too_close_to_tell": 1}, "on_each_pair's_order": {"agree": 1, "disagree": 0}, "mean_difference": -0.04, "mean_absolute_difference_as_percent_of_the_mean_size": 25.8, "mean_absolute_difference_in_changes_between_members_as_percent_of_their_mean_size": 8.7}}}]}